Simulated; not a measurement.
{"formula": "SnV4O12", "space_group": "C2", "property": "relaxed structure and formation energy", "method": {"name": "r²SCAN", "program": "dft", "known_error": "On oxides and halides in our tests, it missed measured formation enthalpies by 0.07 eV per atom and volumes by 1% on average. Its competing phases and elements may have used one too. Put on one zero, their energies agreed within 0.13 meV per atom in nine of ten, but about one magnetic run in fifty ended in another state."}, "notes": ["The values with spin–orbit coupling rest on a further run, with no atom moved. All the others leave it out.", "The hull is built from a list of measured and predicted phases of these elements, in the same method. Most of those were relaxed by a learned potential and then loosely by DFT, which in a few left the potential's cell as it was.", "In our tests the cohesive energies of 22 transition metals missed by 0.4 eV per atom on average, and a compound carries its elements' errors in proportion.", "A label such as V1 counts that element's sites, in the structure's order.", "The formation energy is relative to grey Sn, bcc V and O₂ molecules.", "Our list of phases has no other structure of this formula, so none was compared.", "The relaxed crystal is itself among the listed phases, one from the Materials Project.", "In our tests on thirteen oxides of pentavalent V, the gap in r²SCAN was from 13% narrower than the measured one to 30% wider, and more often wider."], "values": {"formation_energy_eV_per_atom": -2.332, "energy_above_hull_meV_per_atom": 38, "cohesive_energy_eV_per_atom": 5.63, "band_gap_eV": 3.05, "gap_is_direct": false, "least_direct_gap_eV": 3.15, "density_g_per_cm3": 3.41, "volume_Å3_per_atom": 14.74, "magnetic_order": "none", "formation_energy_with_spin_orbit_eV_per_atom": -2.331, "band_gap_with_spin_orbit_eV": 3.05, "least_direct_gap_with_spin_orbit_eV": 3.14, "dimensions_of_bonding": 3, "is_polar": true, "nearest_neighbours_Å": {"V–O": 1.58, "Sn–O": 2.02}, "neighbours": {"Sn": "6 O (2 at 2.02, 2 at 2.06 and 2 at 2.07 Å) [SnO₆ octahedron, angles 88 to 94°]", "V1 and V2": "4 O at 1.58 to 1.81 Å [VO₄ tetrahedron, uneven bonds, angles 104 to 115°]", "O1, O2 and O4": "1 V at 1.68 to 1.70 Å and 1 Sn at 2.02 to 2.07 Å (V–O–Sn 130 to 150°)", "O3 and O5": "2 V at 1.73 to 1.81 Å (137 to 146° apart)", "O6": "1 V at 1.58 Å"}, "shortest_distances_of_other_pairs_Å": {"V–V": 3.29, "Sn–V": 3.39}, "lowest_mixture_of_other_formulas": [{"formula": "SnV2O7", "space_group": "Pa-3", "share_of_atoms": 0.588, "formation_energy_eV_per_atom": -2.296, "structure_is_from": "the Materials Project"}, {"formula": "V2O5", "space_group": "P4/n", "share_of_atoms": 0.412, "formation_energy_eV_per_atom": -2.478, "structure_is_from": "our own calculations"}], "energy_above_that_mixture_meV_per_atom": 38}, "structure": {"cell": {"a": 10.219, "b": 8.897, "c": 5.867, "beta": 110}, "sites": [["Sn", "2a", 0, -0.0071, 0], ["V", "4c", 0.1966, 0.3287, 0.9781], ["V", "4c", 0.209, 0.5084, 0.4951], ["O", "4c", 0.1163, -0.0001, 0.3557], ["O", "4c", 0.1297, 0.8295, 0.9466], ["O", "4c", 0.1349, 0.4262, 0.7041], ["O", "4c", 0.1332, 0.1519, 0.9425], ["O", "4c", 0.1496, 0.4215, 0.198], ["O", "4c", 0.1667, 0.6805, 0.4633]], "relaxed_in": "r²SCAN", "before_relaxation": {"source": "a calculated one from the Materials Project", "space_group": "C2", "cell": {"a": 10.372, "b": 9.177, "c": 5.985, "beta": 110.91}, "sites": [["Sn", "2a", 0, 0, 0], ["V", "4c", 0.1984, 0.3286, 0.9759], ["V", "4c", 0.2041, 0.5089, 0.4889], ["O", "4c", 0.1188, 0.0101, 0.3558], ["O", "4c", 0.1261, 0.8353, 0.9449], ["O", "4c", 0.1347, 0.4239, 0.6991], ["O", "4c", 0.1374, 0.1521, 0.9422], ["O", "4c", 0.1503, 0.4174, 0.1957], ["O", "4c", 0.1513, 0.6765, 0.4456]]}}, "notes_on_the_results": {"notes": ["DFT reaches this structure both by itself and after a learned potential has taken the relaxation's first steps. No distortion of lower symmetry was looked for, except any that an order of spins or orbitals brings, so the crystal may be unstable against one.", "Through its 6 O, Sn shares corners with 6 V. Through its 4 O, V1 shares corners with 2 Sn and 2 V (V–O–V 137 to 146°). Through its 4 O, V2 shares corners with 1 Sn and 2 V (V–O–V 137 to 146°).", "The V₂O₅ in the mixture lies 12 meV per atom below a measured form, which is in space group Pmmn (COD 2020756).", "No moments survive from a start with parallel spins.", "The band gap is indirect, from Γ to a point near k = (0.81, 0.04, −0.15). The least direct gap lies at a point near k = (0.76, 0.02, −0.31). Here k is in the reciprocal axes of the conventional cell."]}, "run_times": {"relaxation_and_ground_state": ["The learned potential PET-OMat, first guess at the structure, which DFT may not use (17 atoms): 12 s on 4 vCPUs (AMD EPYC).", "r²SCAN single point, 3 runs (17 atoms): from 9 s (30 k-points) to 24 s (36 k-points, spin-polarised) on 4 vCPUs (AMD EPYC), summing to 55 s.", "r²SCAN single point (17 atoms, 168 k-points): 10 s on 16 vCPUs (AMD EPYC).", "r²SCAN relaxation, 2 runs (17 atoms): 10 s (36 k-points, 8 steps) and 12 s (30 k-points, 7 steps) on 16 vCPUs (AMD EPYC).", "r²SCAN single point with band energies, 2 runs (17 atoms, 36 k-points): 9 s (bands at 59 k-points) and 14 s (bands at 88 k-points) on 16 vCPUs (AMD EPYC).", "r²SCAN single point with band energies (17 atoms, 36 k-points, bands at 17 k-points): 14 s on 4 vCPUs (AMD EPYC).", "r²SCAN+SOC single point with band energies (17 atoms, 30 k-points, bands at 14 k-points): 21 s on 16 vCPUs (AMD EPYC).", "Together these used 26 vCPU-minutes."]}}